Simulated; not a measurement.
{"formula": "MnP2O6", "space_group": "C2/c", "property": "dielectric response", "method": {"name": "r²SCAN+U (U = 1.7 eV on Mn) finite displacements for the vibrations and the Born charges, by forces and Berry phases, and HSE06 perturbation theory for the electronic permittivity, at 0 K, in its magnetic order and averaged over that order's domains", "program": "dft", "known_error": "In our tests of this method on magnetic insulators in which HSE06 gave a value, most of them with a U, the electronic permittivity was typically 5% from the measured one (12 crystals, whose mean errors reached 10%), and the static one typically 7% (15, many measured at room temperature, whose mean errors reached 21%)."}, "notes": ["Perturbation theory here doesn't take r²SCAN with spin, so the electronic permittivity is HSE06's, on the same structure.", "The indices and the reflectance, at normal incidence, hold well below the gap and above the vibrations, and the polarisability is by Clausius and Mossotti's relation. A single permittivity is a mean over directions, and the single index and the reflectance follow from the mean electronic permittivity. The principal indices are listed lowest first, and the birefringence is their spread.", "Tensors have x along a and y in the plane of a and b, and a Born tensor is that of the atom at its site's listed position, with a row for each direction of the field. An element's sites are numbered in the structure's order.", "The listed frequencies are harmonic, at Γ and transverse, with each degenerate set given once. Stability away from Γ wasn't calculated.", "The remaining notes are on the crystal's structure and ground state.", "In our tests on oxides of divalent Mn or Ni, the gap in r²SCAN with a U was mostly too narrow, by up to 1.8 eV.", "r²SCAN+U can choose the wrong magnetic order, or give one to a crystal that really has none."], "caution": "The crystal's structure or ground state is in some doubt; see the notes after the results.", "structure": {"cell": {"a": 12.113, "b": 8.47, "c": 10.245, "beta": 119.44}, "sites": [["Mn", "4c", 0.25, 0.25, 0], ["Mn", "4e", 0, 0.5442, 0.25], ["P", "8f", 0.0091, 0.2335, 0.4782], ["P", "8f", 0.1938, 0.0069, 0.6943], ["O", "8f", 0.0343, 0.372, 0.4104], ["O", "8f", 0.0455, 0.257, 0.9189], ["O", "8f", 0.0792, 0.1128, 0.1525], ["O", "8f", 0.1378, 0.1354, 0.563], ["O", "8f", 0.2045, 0.423, 0.8229], ["O", "8f", 0.2282, 0.0775, 0.8406]], "relaxed_in": "r²SCAN+U (U = 1.7 eV on Mn)", "starting_structure": "a measured one from the Crystallography Open Database"}, "values": {"static_permittivity": 6.15, "electronic_permittivity": 2.57, "ionic_permittivity": 3.59, "refractive_index": 1.6, "principal_refractive_indices": [1.592, 1.602, 1.611], "birefringence": 0.02, "reflectance_below_the_gap": 0.054, "electronic_polarisability_Å3_per_formula_unit": 9.37, "static_permittivity_tensor": [[6.25, 0, 0.72], [0, 6.3, 0], [0.72, 0, 5.91]], "electronic_permittivity_tensor": [[2.54, 0, 0.01], [0, 2.6, 0], [0.01, 0, 2.56]], "born_charges_e": [{"site": "Mn1", "mean": 2.49, "tensor": [[2.47, 0.02, -0.18], [-0.08, 2.4, -0.02], [-0.28, 0.36, 2.59]]}, {"site": "Mn2", "mean": 2.62, "tensor": [[2.58, 0, -0.18], [0, 2.66, 0], [0.02, 0, 2.62]]}, {"site": "P1", "mean": 3.61, "tensor": [[3.48, 0.25, 0.15], [-0.36, 3.9, 0.23], [0.18, -0.35, 3.44]]}, {"site": "P2", "mean": 3.61, "tensor": [[3.49, -0.64, 0.43], [0.03, 3.71, 0.17], [0.33, 0.26, 3.63]]}, {"site": "O1", "mean": -1.5, "tensor": [[-1.19, -0.47, 0.32], [-0.38, -1.91, 0.57], [0.25, 0.61, -1.41]]}, {"site": "O2", "mean": -1.62, "tensor": [[-1.99, -0.1, 0.31], [-0.36, -1.33, 0.44], [0.36, 0.24, -1.54]]}, {"site": "O3", "mean": -1.75, "tensor": [[-1.58, 0.74, -0.57], [0.81, -2.08, 0.89], [-0.56, 0.81, -1.58]]}, {"site": "O4", "mean": -1.72, "tensor": [[-1.42, 0.7, -0.64], [0.57, -1.92, 0.9], [-0.58, 0.95, -1.84]]}, {"site": "O5", "mean": -1.66, "tensor": [[-2.24, -0.59, 0.04], [-0.44, -1.46, 0.36], [-0.11, 0.24, -1.29]]}, {"site": "O6", "mean": -1.5, "tensor": [[-1.06, 0.21, 0.12], [0.22, -1.42, -0.64], [0.27, -0.72, -2.02]]}], "infrared_active_frequencies_cm-1": [76, 79, 112, 117, 120, 136, 144, 153, 173, 177, 183, 193, 204, 214, 223, 234, 243, 249, 278, 285, 312, 317, 321, 325, 358, 360, 385, 392, 452, 453, 488, 497, 509, 514, 532, 553, 567, 575, 699, 700, 724, 727, 994, 1010, 1012, 1020, 1088, 1102, 1103, 1104, 1266, 1271, 1277, 1312], "permittivity_that_each_adds": [0.14, 0.01, 0.02, 0.09, 0.02, 0.26, 0.07, 0.02, 0.0, 0.01, 0.14, 0.26, 0.2, 0.06, 0.36, 0.21, 0.22, 0.02, 0.01, 0.14, 0.03, 0.02, 0.01, 0.02, 0.01, 0.01, 0.02, 0.01, 0.0, 0.01, 0.22, 0.21, 0.0, 0.0, 0.07, 0.02, 0.01, 0.0, 0.03, 0.0, 0.03, 0.01, 0.19, 0.0, 0.02, 0.16, 0.05, 0.0, 0.01, 0.0, 0.01, 0.01, 0.09, 0.03], "other_optical_frequencies_cm-1": [52, 62, 80, 94, 114, 136, 141, 157, 162, 177, 192, 195, 198, 211, 229, 265, 267, 306, 320, 330, 333, 372, 376, 393, 399, 424, 434, 443, 445, 494, 524, 557, 561, 585, 593, 651, 667, 776, 800, 907, 907, 1040, 1047, 1061, 1070, 1130, 1149, 1265, 1268, 1293, 1322], "highest_polar_longitudinal_frequency_cm-1": 1360}, "measured": ["Measured on Mn(PO3)2 (amorphous): refractive index 1.577 (at 546.06 nm, melt-quenched glass)."], "ground_state": {"method": "r²SCAN+U", "program": "dft", "energy_above_hull_meV_per_atom": 0, "magnetic_order": "ferrimagnetic", "kind_of_order_is_decided_in_this_method": false}, "notes_on_the_results": {"notes": ["Of the 3.59 that the ions add to the mean permittivity, 0.36 comes from the vibration at 223 cm⁻¹ (kinetic energy 70% Mn and 27% O). The lowest vibration that adds 0.1 or more is at 76 cm⁻¹ (68% O and 28% P), and adds 0.14. The polar vibrations' mean frequency, weighted by what each adds and taken over inverse squares, is 197 cm⁻¹.", "The lowest optical vibration's kinetic energy is 94% O, and the highest one's 58% O and 42% P.", "The structure's symmetry forbids piezoelectricity.", "For comparison, the crystal was relaxed again and calculated wholly in PBEsol, with a U of 3.9 eV on Mn. Its volume there is 1.0% larger. That gives a mean electronic permittivity of 2.76 and a static one of 6.65, with the lowest vibration at 48 cm⁻¹. That relaxation, and any run in PBEsol with phonons or Berry phases, count in this record's times, but not in its values.", "The remaining notes are on the crystal's structure and ground state.", "The magnetic order is undecided, since the lowest states are too close to rank with confidence.", "The gap depends on the order: in r²SCAN+U and on the same k-points, another state, with opposed spins and no net moment, has a gap that is 0.14 eV wider."]}, "run_times": {"this_property": ["r²SCAN+U finite-difference Γ-point phonons with their ground state (36 atoms, 18 k-points, spin-polarised): 37 min on 16 vCPUs (AMD EPYC).", "r²SCAN+U single point with Berry-phase polarisation, 109 runs (36 atoms, 3×3×3 k-mesh, spin-polarised): 88 s to 3.1 min each on 16 vCPUs (AMD EPYC), summing to 3.9 h.", "HSE06 single point (36 atoms, 9 k-points, spin-polarised): 34 s on 16 vCPUs (AMD EPYC).", "HSE06 DFPT permittivity and Born charges with their ground state (36 atoms, 9 k-points, spin-polarised): 14 min on 32 vCPUs (AMD EPYC).", "PBEsol+U single point, 2 runs (36 atoms, spin-polarised): 10 s (18 k-points) and 38 s (100 k-points) on 16 vCPUs (AMD EPYC).", "PBEsol+U relaxation (36 atoms, 18 k-points, spin-polarised, 7 steps): 19 s on 16 vCPUs (AMD EPYC).", "PBEsol+U single point with band energies, 2 runs (36 atoms, 100 k-points, spin-polarised): 40 s (bands at 29 k-points) and 67 s (bands at 107 k-points) on 16 vCPUs (AMD EPYC).", "PBEsol+U DFPT Γ-point phonons, permittivity and Born charges with their ground state (36 atoms, 18 k-points, spin-polarised): 39 min on 16 vCPUs (AMD EPYC).", "Together these used 92 vCPU-hours."]}}